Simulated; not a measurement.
{"subject": "A step of wet etching: the Ge–H bond of GeH₂(GeH₃)–H, attacked in water by NH₂O⁻, with 3 further water molecules", "context": "The cluster is a free molecule that stands for one site of germanium, with no lattice to hold it. The etchant is met in alkalis with hydroxylamine. Clusters and etchants are crossed systematically, so this needn't be a workable etch, and one step's rate isn't a film's etch rate.", "cluster_smiles": "[GeH3][GeH2:1][H:2]", "etchant_smiles": "[O-:3]N", "numbered_atoms": "1 is the centre, 2 leaves it, and 3 or an atom like it attacks. Protons on N, O, S and halogens are free to move, so the names are of the starting forms.", "total_charge": -1, "method": {"search": "A learned potential (OrbMol-v2), with a correction for the solvent that we fitted to DFT, searched at random for the complexes, intermediates and saddles, with protons passing directly or by way of the other molecules. It kept only paths on which the named etchant breaks the named bond, though a water may bind the centre too, and which leave the cluster's other bonds whole. So an attack by another of the molecules, on another bond or on a capping group may be faster. Most of that search ran on a quicker network that we taught to copy the potential, which then refined the lowest. All structures are closed shells, so no path by way of radicals, or of the solid's own electrons and holes, was searched.", "structures_and_vibrations": "B3LYP-D4 in PySCF, in a C-PCM continuum of water with SMD's radii (but at least 2 Å for metals), then converged the lowest candidates, followed each saddle downhill to both its ends by relaxations in short steps, and gave the vibrations, by differences of its forces. Its basis is def2-SVP on H to F, and def2-TZVP on heavier atoms without the main groups' f functions, with diffuse functions on N, chalcogens and halogens. Every structure, vibration and energy here is from DFT or beyond. ", "energies": "Final energies are single points by PySCF, in the def2-TZVPD basis with density fitting, in SMD's continuum of water at 25 °C, with SMD18's radii for Br and I and at least 2 Å for each metal. Elements past Kr have def2's scalar-relativistic core potentials, and there is no other relativity, no spin–orbit coupling and no counterpoise correction. The second continuum is C-PCM, with 1.2 times the van der Waals radii (1.32 Å for H, and at least 2.4 Å for metals) and no surface tensions. The values in a vacuum are on the same structures. There most ions with two or more negative charges don't bind their last electrons, which only the basis holds in. CCSD(T) is a composite estimate of its basis limit in a vacuum, with ωB97M-V's solvation energy added: Hartree–Fock in quadruple zeta, MP2's correlation extrapolated from triple and quadruple zeta (both by PySCF), and Psi4's DLPNO-CCSD(T) less its local MP2 in triple zeta, with its normal cut-offs, but for a tight one on pairs and looser ones on triples. The bases are jun-cc-pV(n+d)Z for H, B to F and Al to Cl, cc-pwCVnZ for the d block, and aug-cc-pwCVnZ less its highest diffuse shell for the heavier p block, with core potentials from Cu on. The d block's outer cores and the heavier p block's d shells are correlated, and other cores are frozen. On 14 small reactions of ours, the local approximation was 0.014 eV (0.6% of their mean size) from canonical CCSD(T) on average, and at most 0.04 eV (3%), and bound every complex a little too weakly.", "charges_and_bond_orders": "Charges, Wiberg's bond orders (both in intrinsic atomic orbitals) and frontier levels are ωB97M-V's in SMD. Atoms are numbered by their lines in that point's own structure, and angles are in degrees.", "free_energies": "A free energy adds to each method's energy the zero-point and thermal terms of a rigid rotor and harmonic oscillator, with Grimme's free-rotor entropy for soft modes, at 1 mol/L. Each state is the lowest arrangement that was found for it, with no symmetry number or entropy of conformers, so values are for one bond. Changes of conformer and of hydrogen bonds, the moves of protons away from an intermediate's centre or within the reactants' and products' complexes, and a metal's uptake of water are all taken to be fast.", "barriers_and_rates": "The barrier is the largest rise in free energy along the path, from the separate reactants, their complex, or any intermediate that is reached before that rise's top. B3LYP-D4, with estimated thermal terms, judges which minima off the path are so reached. But where such a minimum seemed deep enough to raise the barrier, and its way in lay within about 30 kJ/mol of that top, ωB97M-V at 25 °C settles it for all methods. Every method's barrier is along the path that is lowest by ωB97M-V, which needn't be its own lowest. Rates are Eyring's, with no tunnelling or recrossing. The continuum is that of pure water at 25 °C at every temperature, which is a rough stand-in for a hot or concentrated bath, and its own entropy is counted in the energy. Bringing molecules together costs a gas's entropy here, so a barrier from the separate reactants probably grows too fast with temperature, by roughly 15 kJ/mol in 100 K, and these rates give no reliable activation energy."}, "known_errors": "These calculations missed their check against measurements, in every method. On 31 measured rates of molecules in water, ωB97M-V's barriers are 13 kJ/mol (17%) off on average, which is over a hundredfold in rate. It orders 49 of 53 clearly different pairs of molecules' rates rightly, but its differences are about as far off as the measured ones are large. Against 19 etch rates of Si, Ge and their compounds, each taken as one site's barrier, it's 27 kJ/mol (30%) off, and orders only 16 of 21 clear pairs rightly, so it doesn't predict selectivities. Its 22 activation energies are 30 kJ/mol (51%) too low on average. No molecule tested an oxidation, fluoride's attack on Si, or any bond of Si or Ge but Si–O, and nothing tested HfO₂, ZrO₂, a low-k film or any III–V compound but AlN. For bonds of Ge, ωB97M-V rightly makes SiGe slower than Si in TMAH, but with a barrier 40 kJ/mol (46%) too high. That of Ge in H₂O₂ is 57 (83%) too high, which wrongly makes it slower than Si there, though it really etches far faster. In our own tests, three new searches in place of the one, with an earlier and less thorough way of following them up, moved 102 barriers by 4 kJ/mol (6%) on average, 13 of them by over 10, and by at most 26. Converging and vibrating the structures again in a triple-zeta basis on every atom moved 21 smaller cases' barriers by 1.2 kJ/mol (1.4%) on average, and by at most 4. The forces leave out the grid's response. Adding it, on a finer grid, moved 34 structures' free energies by 0.3 kJ/mol on average (0.4% of a typical barrier), and by at most 3.", "separate_reactants": {"about": "The zero of every level is the cluster alone at 1 mol/L, and the etchant together with its waters at 1 mol/L, each in the continuum. The etchant's waters are arranged as in a further search, for forms with fewer hydrogen bonds, whose softer vibrations lower the free energy. ", "cluster": {"centre": "Ge2", "centre's_charge": 0.27, "centre's_neighbours": [{"atoms": "Ge2–H6", "group": "H, which leaves", "length_ang": 1.543, "bond_order": 0.97, "charge": -0.09}, {"atoms": "Ge2–Ge1", "group": "GeH₃", "length_ang": 2.433, "bond_order": 1.0, "charge": 0.27, "angle_from_the_leaving_atom": 111}, {"atoms": "Ge2–H7", "group": "H", "length_ang": 1.543, "bond_order": 0.97, "charge": -0.09, "angle_from_the_leaving_atom": 108}, {"atoms": "Ge2–H8", "group": "H", "length_ang": 1.543, "bond_order": 0.97, "charge": -0.09, "angle_from_the_leaving_atom": 108}], "highest_filled_eV": -9.832, "lowest_empty_eV": 1.434}, "etchant_with_its_waters": {"molecules": "H₂NO⁻ + 3 H₂O", "highest_filled_eV": -8.154, "imaginary_modes_counted_as_real_per_cm": ["20i"]}}, "mechanism": "associative: the centre takes a new group, and the bond breaks afterwards", "lowest_path_found": [{"point": "the reactants' complex", "molecules": "Ge₂H₆ + H₂NO⁻ + 3 H₂O", "free_energy_at_25_C_kJ_per_mol": {"ωB97M-V": 33.9, "PBE0-D3(BJ)": 32.8, "r²SCAN-D4": 32.2, "LC-ωPBE-D3(BJ)": 33.8, "ωB97M-V in C-PCM": 46.4}, "energy_without_thermal_terms_by_ωB97M-V_kJ_per_mol": -26.7, "centre": "Ge2", "centre's_charge": 0.26, "centre's_neighbours": [{"atoms": "Ge2–H3", "group": "H, which leaves", "length_ang": 1.545, "bond_order": 0.97, "charge": -0.09}, {"atoms": "Ge2–Ge1", "group": "GeH₃", "length_ang": 2.432, "bond_order": 1.0, "charge": 0.26, "angle_from_the_leaving_atom": 109}, {"atoms": "Ge2–H12", "group": "H", "length_ang": 1.541, "bond_order": 0.97, "charge": -0.09, "angle_from_the_leaving_atom": 108}, {"atoms": "Ge2–H13", "group": "H", "length_ang": 1.542, "bond_order": 0.96, "charge": -0.09, "angle_from_the_leaving_atom": 108}]}, {"point": "saddle 1", "what": "Between the two ends of its descents, Ge2–O4 forms and H18 moves from O4 to O7.", "unstable_mode_per_cm": "58i", "that_mode_mostly_changes": ["O4–H18"], "free_energy_at_25_C_kJ_per_mol": {"ωB97M-V": 89.3, "PBE0-D3(BJ)": 90.9, "r²SCAN-D4": 91.3, "LC-ωPBE-D3(BJ)": 102.0, "ωB97M-V in C-PCM": 91.8}, "energy_without_thermal_terms_by_ωB97M-V_kJ_per_mol": 36.5, "centre": "Ge2", "centre's_charge": 0.48, "centre's_neighbours": [{"atoms": "Ge2–H3", "group": "H, which leaves", "length_ang": 1.553, "bond_order": 0.89, "charge": -0.14}, {"atoms": "Ge2–Ge1", "group": "GeH₃", "length_ang": 2.581, "bond_order": 0.78, "charge": 0.05, "angle_from_the_leaving_atom": 95}, {"atoms": "Ge2–O4", "group": "O(N)", "length_ang": 2.095, "bond_order": 0.35, "charge": -0.74, "hydrogen_bonds_accepted": 0, "angle_from_the_leaving_atom": 82}, {"atoms": "Ge2–H12", "group": "H", "length_ang": 1.551, "bond_order": 0.92, "charge": -0.12, "angle_from_the_leaving_atom": 120}, {"atoms": "Ge2–H13", "group": "H", "length_ang": 1.559, "bond_order": 0.89, "charge": -0.15, "angle_from_the_leaving_atom": 123}], "other_changing_bonds": [{"atoms": "O4–H18", "length_ang": 2.822, "bond_order": 0}], "other_imaginary_modes_counted_as_real_per_cm": ["22i"]}, {"point": "intermediate 1", "what": "an adduct", "molecules": "Ge₂H₈NO⁻ + 3 H₂O", "free_energy_at_25_C_kJ_per_mol": {"ωB97M-V": 86.8, "PBE0-D3(BJ)": 86.4, "r²SCAN-D4": 85.5, "LC-ωPBE-D3(BJ)": 94.1, "ωB97M-V in C-PCM": 88.2}, "energy_without_thermal_terms_by_ωB97M-V_kJ_per_mol": 20.8, "centre": "Ge2", "centre's_charge": 0.39, "centre's_neighbours": [{"atoms": "Ge2–H3", "group": "H, which leaves", "length_ang": 1.653, "bond_order": 0.76, "charge": -0.26}, {"atoms": "Ge2–Ge1", "group": "GeH₃", "length_ang": 2.441, "bond_order": 0.96, "charge": 0.22, "angle_from_the_leaving_atom": 94}, {"atoms": "Ge2–O4", "group": "O(N)", "length_ang": 2.193, "bond_order": 0.27, "charge": -0.78, "hydrogen_bonds_accepted": 0, "angle_from_the_leaving_atom": 175}, {"atoms": "Ge2–H12", "group": "H", "length_ang": 1.552, "bond_order": 0.92, "charge": -0.12, "angle_from_the_leaving_atom": 95}, {"atoms": "Ge2–H13", "group": "H", "length_ang": 1.547, "bond_order": 0.93, "charge": -0.12, "angle_from_the_leaving_atom": 96}]}, {"point": "held point 1", "what": "No lower saddle was found for this part, in which Ge2–H3 breaks. In its place this is the structure relaxed with Ge2–H3 held apart, from which DFT falls to the bonded side when it's let go.", "force_left_on_that_bond_eV_per_ang": 0.11, "free_energy_at_25_C_kJ_per_mol": {"ωB97M-V": 125.1, "PBE0-D3(BJ)": 129.4, "r²SCAN-D4": 127.5, "LC-ωPBE-D3(BJ)": 132.5, "ωB97M-V in C-PCM": 118.9}, "energy_without_thermal_terms_by_ωB97M-V_kJ_per_mol": 68.4, "centre": "Ge2", "centre's_charge": 0.64, "centre's_neighbours": [{"atoms": "Ge2–H3", "group": "H, which leaves", "length_ang": 3.106, "bond_order": 0.09, "charge": -0.69}, {"atoms": "Ge2–Ge1", "group": "GeH₃", "length_ang": 2.437, "bond_order": 0.97, "charge": 0.24, "angle_from_the_leaving_atom": 75}, {"atoms": "Ge2–O4", "group": "O(N)", "length_ang": 1.866, "bond_order": 0.65, "charge": -0.64, "hydrogen_bonds_accepted": 0, "angle_from_the_leaving_atom": 177}, {"atoms": "Ge2–H12", "group": "H", "length_ang": 1.539, "bond_order": 0.94, "charge": -0.1, "angle_from_the_leaving_atom": 76}, {"atoms": "Ge2–H13", "group": "H", "length_ang": 1.538, "bond_order": 0.95, "charge": -0.09, "angle_from_the_leaving_atom": 78}]}, {"point": "intermediate 2", "what": "an intermediate with the bond broken and a new group on the centre", "molecules": "Ge₂H₇NO + H⁻ + 3 H₂O", "free_energy_at_25_C_kJ_per_mol": {"ωB97M-V": 116.8, "PBE0-D3(BJ)": 118.4, "r²SCAN-D4": 117.0, "LC-ωPBE-D3(BJ)": 124.7, "ωB97M-V in C-PCM": 121.9}, "energy_without_thermal_terms_by_ωB97M-V_kJ_per_mol": 66.8, "centre": "Ge2", "centre's_charge": 0.68, "centre's_neighbours": [{"atoms": "Ge2–H3", "group": "H, which leaves", "length_ang": 5.089, "bond_order": 0, "charge": -0.59}, {"atoms": "Ge2–Ge1", "group": "GeH₃", "length_ang": 2.434, "bond_order": 0.97, "charge": 0.27, "angle_from_the_leaving_atom": 58}, {"atoms": "Ge2–O4", "group": "O(N)", "length_ang": 1.856, "bond_order": 0.67, "charge": -0.57, "hydrogen_bonds_accepted": 2, "angle_from_the_leaving_atom": 46}, {"atoms": "Ge2–H12", "group": "H", "length_ang": 1.542, "bond_order": 0.94, "charge": -0.1, "angle_from_the_leaving_atom": 123}, {"atoms": "Ge2–H13", "group": "H", "length_ang": 1.542, "bond_order": 0.94, "charge": -0.1, "angle_from_the_leaving_atom": 123}]}, {"point": "saddle 2", "what": "Between the two ends of its descents, H21 moves from O8 to H3.", "unstable_mode_per_cm": "1299i", "that_mode_mostly_changes": ["H3–H21", "O8–H21"], "free_energy_at_25_C_kJ_per_mol": {"ωB97M-V": 127.9, "PBE0-D3(BJ)": 126.6, "r²SCAN-D4": 119.4, "LC-ωPBE-D3(BJ)": 135.5, "ωB97M-V in C-PCM": 133.6}, "energy_without_thermal_terms_by_ωB97M-V_kJ_per_mol": 79.9, "centre": "Ge2", "centre's_charge": 0.68, "centre's_neighbours": [{"atoms": "Ge2–H3", "group": "H₂, which leaves", "length_ang": 5.237, "bond_order": 0, "charge": -0.46}, {"atoms": "Ge2–Ge1", "group": "GeH₃", "length_ang": 2.434, "bond_order": 0.97, "charge": 0.27, "angle_from_the_leaving_atom": 53}, {"atoms": "Ge2–O4", "group": "O(N)", "length_ang": 1.857, "bond_order": 0.67, "charge": -0.57, "hydrogen_bonds_accepted": 2, "angle_from_the_leaving_atom": 53}, {"atoms": "Ge2–H12", "group": "H", "length_ang": 1.542, "bond_order": 0.94, "charge": -0.09, "angle_from_the_leaving_atom": 109}, {"atoms": "Ge2–H13", "group": "H", "length_ang": 1.541, "bond_order": 0.94, "charge": -0.09, "angle_from_the_leaving_atom": 139}], "other_changing_bonds": [{"atoms": "H3–H21", "length_ang": 1.036, "bond_order": 0.52}, {"atoms": "O8–H21", "length_ang": 1.226, "bond_order": 0.41}]}, {"point": "the products' complex", "molecules": "Ge₂H₈NO₂⁻ + H₂ + 2 H₂O", "free_energy_at_25_C_kJ_per_mol": {"ωB97M-V": 29.6, "PBE0-D3(BJ)": 38.6, "r²SCAN-D4": 27.7, "LC-ωPBE-D3(BJ)": 39.1, "ωB97M-V in C-PCM": 28.6}, "energy_without_thermal_terms_by_ωB97M-V_kJ_per_mol": -13.0, "centre": "Ge2", "centre's_charge": 0.7, "centre's_neighbours": [{"atoms": "Ge2–H3", "group": "H₂, which leaves", "length_ang": 4.341, "bond_order": 0, "charge": 0.0}, {"atoms": "Ge2–Ge1", "group": "GeH₃", "length_ang": 2.444, "bond_order": 0.94, "charge": 0.2}, {"atoms": "Ge2–O4", "group": "O(N)", "length_ang": 2.097, "bond_order": 0.38, "charge": -0.64, "hydrogen_bonds_accepted": 1}, {"atoms": "Ge2–O8", "group": "OH", "length_ang": 1.974, "bond_order": 0.51, "charge": -0.99, "hydrogen_bonds_accepted": 0}, {"atoms": "Ge2–H12", "group": "H", "length_ang": 1.552, "bond_order": 0.9, "charge": -0.14}, {"atoms": "Ge2–H13", "group": "H", "length_ang": 1.544, "bond_order": 0.91, "charge": -0.13}]}], "barrier": {"at_25_C_kJ_per_mol": {"ωB97M-V": 127.9, "PBE0-D3(BJ)": 129.4, "r²SCAN-D4": 127.5, "LC-ωPBE-D3(BJ)": 135.5, "ωB97M-V in C-PCM": 133.6}, "range_over_the_methods_kJ_per_mol": 8.0, "that_range_as_percent_of_ωB97M-V's_barrier": 6, "by_ωB97M-V_it_runs": "from the separate reactants to saddle 2", "its_parts_by_ωB97M-V_kJ_per_mol": {"energy_in_a_vacuum": 102.3, "the_continuum": -22.4, "zero_point_energy": -5.1, "thermal_enthalpy": -1.1, "minus_T_times_entropy": 54.2}, "the_same_rise_by_the_structures'_B3LYP-D4_kJ_per_mol": 134.7}, "rates": [{"celsius": 25, "barrier_by_ωB97M-V_kJ_per_mol": 127.9, "log10_of_the_rate_per_second_with_1_mol_per_L_of_etchant": {"ωB97M-V": -9.6, "PBE0-D3(BJ)": -9.9, "r²SCAN-D4": -9.5, "LC-ωPBE-D3(BJ)": -10.9, "ωB97M-V in C-PCM": -10.6}, "log10_of_the_dilute_rate_constant_from_the_separate_reactants_by_ωB97M-V_L_per_mol_s": -9.6}, {"celsius": 80, "barrier_by_ωB97M-V_kJ_per_mol": 138.0, "log10_of_the_rate_per_second_with_1_mol_per_L_of_etchant": {"ωB97M-V": -7.5, "PBE0-D3(BJ)": -7.8, "r²SCAN-D4": -7.5, "LC-ωPBE-D3(BJ)": -8.7, "ωB97M-V in C-PCM": -8.4}}], "another_path": {"mechanism": "associative: the centre takes a new group, and the bond breaks afterwards", "points": ["the reactants' complex", "saddle 1", "intermediate 1", {"point": "saddle 3", "what": "Between the two ends of its descents, Ge2–H3 breaks and H16 moves from O6 to H3.", "unstable_mode_per_cm": "824i", "that_mode_mostly_changes": ["O6–H16", "H3–H16"], "free_energy_at_25_C_kJ_per_mol": {"ωB97M-V": 132.5, "PBE0-D3(BJ)": 126.6, "r²SCAN-D4": 118.0, "LC-ωPBE-D3(BJ)": 136.7, "ωB97M-V in C-PCM": 129.2}, "energy_without_thermal_terms_by_ωB97M-V_kJ_per_mol": 76.1, "centre": "Ge2", "centre's_charge": 0.6, "centre's_neighbours": [{"atoms": "Ge2–H3", "group": "H₂, which leaves", "length_ang": 2.167, "bond_order": 0.2, "charge": -0.29}, {"atoms": "Ge2–Ge1", "group": "GeH₃", "length_ang": 2.432, "bond_order": 0.96, "charge": 0.25, "angle_from_the_leaving_atom": 80}, {"atoms": "Ge2–O4", "group": "O(N)", "length_ang": 1.915, "bond_order": 0.56, "charge": -0.67, "hydrogen_bonds_accepted": 0, "angle_from_the_leaving_atom": 175}, {"atoms": "Ge2–H12", "group": "H", "length_ang": 1.538, "bond_order": 0.93, "charge": -0.11, "angle_from_the_leaving_atom": 82}, {"atoms": "Ge2–H13", "group": "H", "length_ang": 1.539, "bond_order": 0.93, "charge": -0.09, "angle_from_the_leaving_atom": 80}], "other_changing_bonds": [{"atoms": "H3–H16", "length_ang": 0.959, "bond_order": 0.54}, {"atoms": "O6–H16", "length_ang": 1.317, "bond_order": 0.34}]}, "the products' complex"], "barrier_at_25_C_kJ_per_mol": {"ωB97M-V": 132.5, "PBE0-D3(BJ)": 126.6, "r²SCAN-D4": 118.0, "LC-ωPBE-D3(BJ)": 136.7, "ωB97M-V in C-PCM": 129.2}}, "net_reaction": {"about": "That bond's reaction with the neutral reagent, between separate molecules in the continuum with no explicit water, each at 1 mol/L but for water, which is pure. Against eight measured equilibria, ωB97M-V's net reactions are 28 kJ/mol (109%) too favourable for the four in which HF replaces a borate's OH, and 6 (47%) off on average for the rest.", "smiles": "NO + [GeH3][GeH3] >> N[O][GeH2][GeH3] + [H][H]", "free_energy_at_25_C_kJ_per_mol": {"ωB97M-V": 10.4, "PBE0-D3(BJ)": 17.2, "r²SCAN-D4": 5.4, "LC-ωPBE-D3(BJ)": 15.4, "CCSD(T)": 12.0, "ωB97M-V in C-PCM": 9.4}, "energy_without_thermal_terms_by_ωB97M-V_kJ_per_mol": 12.7}, "other_saddles_or_held_points": {"about": "These are the structures' own B3LYP-D4 energies, with no thermal terms, above the reactants' complex. None is on the paths above.", "list": [{"between": ["the reactants' complex", "the products' complex"], "is_a_saddle": true, "energy_kJ_per_mol": 109.0, "changing_bonds_ang": ["Ge–H 2.18", "Ge–O 1.92", "H–H 0.96", "O–H 1.32"]}]}, "starts_in_the_search": 9767, "series": ["Ge–H, with H or GeH₃ on the centre, in which what changes is the number of GeH₃ groups on the centre", "Ge(GeH₃)–H, with H or OH on the centre, in which what changes is the number of OH groups on the centre", "Ge(GeH₃)–H, with H or F on the centre, in which what changes is the number of F groups on the centre", "GeH₂(GeH₃)–H with each etchant"], "structures_ang": {"the separate cluster": ["Ge -0.333 -0.964 0.664", "Ge 0.333 0.964 -0.664", "H 0.904 -1.778 1.098", "H -1.261 -1.890 -0.148", "H -1.086 -0.516 1.933", "H -0.903 1.782 -1.091", "H 1.267 1.886 0.146", "H 1.079 0.516 -1.937"], "the reactants' complex": ["Ge 0.792 -2.314 1.341", "Ge 1.988 -0.363 0.518", "H 3.499 -0.531 0.791", "O -1.489 0.809 -0.110", "N -0.885 2.037 -0.523", "O -1.128 -0.993 -1.901", "O -1.310 0.622 2.448", "O -0.389 1.501 -3.155", "H 1.442 -3.602 0.790", "H -0.689 -2.305 0.921", "H 0.860 -2.369 2.882", "H 1.793 -0.180 -0.999", "H 1.521 0.923 1.229", "H -1.524 2.798 -0.266", "H -0.050 2.184 0.058", "H -1.253 -0.281 -1.166", "H -0.327 -1.473 -1.646", "H -0.368 0.479 2.621", "H -1.376 0.682 1.424", "H -0.571 0.547 -3.046", "H -0.538 1.830 -2.212"], "saddle 1": ["Ge 0.511 0.036 -2.541", "Ge -0.465 -1.130 -0.455", "H -1.563 -0.059 -0.210", "O -1.238 -1.922 1.324", "N -0.528 -3.063 1.795", "O 0.998 2.531 0.363", "O 0.932 0.710 2.478", "O -1.638 2.797 -0.475", "H 1.426 1.275 -2.232", "H -0.498 0.632 -3.580", "H 1.454 -0.830 -3.445", "H -0.831 -2.459 -1.166", "H 0.908 -1.132 0.284", "H -0.560 -3.775 1.052", "H -0.707 2.730 -0.157", "H 0.992 1.890 1.113", "H 1.334 2.024 -0.396", "H 0.834 -0.127 1.990", "H 0.093 0.803 2.957", "H -1.920 1.872 -0.550", "H 0.467 -2.801 1.851"], "intermediate 1": ["Ge 1.845 -0.128 0.522", "Ge 0.621 0.720 -1.413", "H 0.688 2.294 -0.913", "O 0.578 -1.302 -2.262", "N -0.225 -2.212 -1.516", "O -0.535 2.915 1.317", "O -1.398 -1.633 0.867", "O -2.479 0.854 1.455", "H 3.282 0.455 0.520", "H 1.991 -1.666 0.589", "H 1.206 0.327 1.857", "H 1.381 0.966 -2.743", "H -0.924 0.631 -1.432", "H -0.965 -2.555 -2.139", "H 0.350 -3.038 -1.315", "H -0.055 2.727 0.479", "H 0.121 2.738 2.009", "H -0.935 -1.785 -0.027", "H -0.729 -1.851 1.533", "H -1.778 1.537 1.398", "H -2.040 0.004 1.216"], "held point 1": ["Ge 0.360 -1.796 0.975", "Ge 0.937 0.553 1.281", "H 3.012 -0.550 -0.751", "O -0.239 1.244 2.555", "N -1.603 1.187 2.113", "O -2.466 0.110 -0.388", "O -0.733 0.778 -2.489", "O 1.642 -0.524 -2.743", "H 1.521 -2.689 1.454", "H -0.882 -2.120 1.834", "H 0.045 -2.124 -0.493", "H 0.752 1.456 0.049", "H 2.267 0.821 2.006", "H -1.949 2.150 2.175", "H -2.104 0.666 2.840", "H -1.811 0.343 -1.082", "H -2.103 0.484 0.454", "H -0.494 1.713 -2.406", "H 0.137 0.301 -2.548", "H 1.496 -1.459 -2.956", "H 2.215 -0.544 -1.881"], "intermediate 2": ["Ge -1.600 0.369 -2.378", "Ge 0.027 2.029 -1.656", "H -0.786 -2.279 0.928", "O 0.732 1.293 -0.105", "N 1.729 2.154 0.479", "O -1.142 0.146 1.655", "O 1.345 -1.451 -0.215", "O 0.065 -3.415 2.967", "H -2.263 0.865 -3.677", "H -0.897 -0.972 -2.647", "H -2.676 0.184 -1.295", "H -0.555 3.392 -1.231", "H 1.233 2.234 -2.594", "H 2.569 1.570 0.550", "H 1.413 2.302 1.443", "H -1.032 -0.814 1.397", "H -0.511 0.609 1.064", "H 1.189 -0.483 -0.215", "H 0.523 -1.813 0.226", "H 0.906 -2.977 3.167", "H -0.268 -2.942 2.137"], "saddle 2": ["Ge -0.999 0.010 -2.166", "Ge 0.728 1.565 -1.445", "H -2.325 -1.364 1.642", "O 1.087 1.049 0.302", "N 2.114 1.876 0.885", "O -1.137 0.905 1.987", "O 1.530 -1.694 0.682", "O -0.936 -2.780 0.554", "H -1.536 0.481 -3.531", "H -0.410 -1.403 -2.312", "H -2.147 -0.009 -1.143", "H 0.290 3.040 -1.346", "H 2.076 1.458 -2.184", "H 2.828 1.216 1.207", "H 1.688 2.261 1.735", "H -1.569 0.027 1.835", "H -0.373 0.920 1.370", "H 1.387 -0.735 0.538", "H 0.617 -2.093 0.626", "H -1.222 -2.722 -0.371", "H -1.691 -2.008 1.134"], "the products' complex": ["Ge 1.012 -1.766 1.501", "Ge 0.677 -1.407 -0.892", "H 2.219 1.887 1.477", "O -0.493 0.295 -0.533", "N -1.791 0.068 -0.012", "O -0.091 2.804 -1.190", "O -2.802 2.630 -0.177", "O 1.865 -2.889 -1.430", "H 0.768 -3.246 1.888", "H 0.097 -0.902 2.402", "H 2.473 -1.445 1.896", "H -0.590 -2.020 -1.546", "H 1.575 -0.419 -1.669", "H -1.688 -0.351 0.922", "H -2.235 -0.660 -0.588", "H -0.216 1.836 -0.935", "H 0.545 3.149 -0.546", "H -1.972 3.002 -0.533", "H -2.554 1.665 -0.067", "H 1.673 1.498 1.116", "H 1.530 -3.730 -1.084"], "saddle 3": ["Ge -0.743 -1.297 -1.388", "Ge 1.249 0.042 -0.998", "H 1.778 -1.745 0.109", "O 0.928 1.599 -2.065", "N -0.211 2.330 -1.597", "O 1.031 -1.859 2.256", "O -0.784 0.003 2.588", "O -1.891 1.593 0.578", "H -1.410 -1.712 -0.064", "H -1.778 -0.535 -2.246", "H -0.347 -2.582 -2.149", "H 1.430 0.703 0.379", "H 2.545 -0.340 -1.736", "H 0.122 3.282 -1.413", "H -0.843 2.414 -2.401", "H 1.463 -1.800 1.013", "H 0.636 -2.743 2.309", "H -0.089 -0.725 2.455", "H -0.426 0.565 3.291", "H -1.418 1.023 1.226", "H -1.242 1.785 -0.146"]}, "run_times": ["search by a learned potential (OrbMol-v2) plus a model of solvation, 3 runs (11 to 21 atoms): 45 to 943 s each on 16 vCPUs (AMD EPYC).", "convergence of saddles, with the descents to their ends, by B3LYP-D4 in C-PCM water, in PySCF, 5 runs (21 atoms): 462 to 1,346 s each on 8 vCPUs (AMD EPYC, Intel Xeon).", "relaxation of the lowest candidates by B3LYP-D4 in C-PCM water, in PySCF, 5 runs (21 atoms): 29 to 323 s each on 8 vCPUs (AMD EPYC, Intel Xeon).", "vibrations by B3LYP-D4 in C-PCM water, in PySCF, 8 runs (21 atoms): 390 to 516 s each on 16 vCPUs (AMD EPYC, Intel Xeon).", "def2-TZVPD single points in PySCF, in four functionals in SMD water, and in ωB97M-V also in C-PCM and a vacuum, 14 runs (2 to 21 atoms): 5 to 553 s each on 4 vCPUs (AMD EPYC).", "search by a learned potential (OrbMol-v2) plus a model of solvation, 3 runs (2 to 8 atoms): 13 to 72 s each on 4 vCPUs (AMD EPYC).", "relaxation of the lowest candidates by B3LYP-D4 in C-PCM water, in PySCF, 5 runs (2 to 13 atoms): 12 to 147 s each on 4 vCPUs (AMD EPYC).", "vibrations by B3LYP-D4 in C-PCM water, in PySCF, 5 runs (2 to 13 atoms): 4 to 212 s each on 4 vCPUs (AMD EPYC)."]}